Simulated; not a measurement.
{"defect": "Ga in place of Hf", "place": "0.1 Å into the amorphous In₃GaZn₂O₈ from interface 1, amorphous In₃GaZn₂O₈ under amorphous HfO₂", "stack": "amorphous HfO₂ on amorphous In₃GaZn₂O₈", "series": ["Ga on the Hf site of amorphous HfO₂ in a stack of amorphous HfO₂ on amorphous In₃GaZn₂O₈, by its depth at interface 1, amorphous In₃GaZn₂O₈ under amorphous HfO₂"], "model": "The clean cell has 260 atoms and is 11.0 × 11.0 Å in the plane. It repeats 14 Å of amorphous In₃GaZn₂O₈ and 12 Å of amorphous HfO₂, with no vacuum. The periodic stack has 14 Å of amorphous In₃GaZn₂O₈ and 12 Å of amorphous HfO₂, with two abrupt interfaces and no hydrogen. Both glasses were melted and quenched together, with walls to keep their cations from mixing, on the learned potential NEP89, and then annealed on the learned potential PET-MAD, while a restraint kept the layers from polarising along the normal. This one was chosen from 8 that r²SCAN relaxed, by their energies, gaps, built-in fields and odd coordinations. It was quenched as InGaZnO₄, and In then replaced half of the Ga, evenly in depth and on the sites with more neighbours. r²SCAN aged it by keeping whichever of 812 local disturbances lowered it, and relaxed its atoms and its period at a fixed area. The glass rearranged on that replacement, with atoms moving by up to 2.3 Å, so a site may have other neighbours than in the InGaZnO₄ stack. The disorder of so small a cell leaves a built-in field of about 0.4 V/nm in the amorphous In₃GaZn₂O₈, in r²SCAN. It is one model of many possible local structures.", "method": "Plane-wave PAW DFT in our DFT code, with waves that fade out about a cutoff of 510 eV and end at 561, the one k-point (¼, ¼, ¼) and 0.01 eV of Gaussian smearing. The meta-GGA r²SCAN and the screened hybrid HSE06 each relaxed all the atoms, at a fixed lattice. The learned potential PET-MAD, which knows no charge, relaxed 44 starts near this site and proposed 14 forms. Rough neutral single points, and then the relaxed states' orbitals, suggested which charges could be stable with the Fermi level between about -0.4 and 3.9 eV on HSE06's scale below. No charge past ±4 was tried, nor past ±2 in a cell that differs from the clean one only by an O atom or an added H. r²SCAN relaxed the likeliest forms, and some that were built by rule, with the charge +1, 0 or −1. In each charge that it held, it also relaxed any new form among the lowest two that another learned potential found from those forms and 32 or more distortions. That search had two rounds, whose starts and forms are counted together, repeats included. The second had more and other distortions, and handed up to twice as many forms to r²SCAN. HSE06 relaxed the lowest of them and further starts, with the charge +1, 0 or −1. Each charge's lowest state was then solved again, in every functional, with a free spin and a search for lower electronic states. A charge counts only if it stays at the defect. Its periodic images are removed by this study's own solution of Komsa and Pasquarello's model, with a Gaussian charge and a fitted dipole between layers of calculated permittivity, lined up at the far atoms. As a check, HSE06 relaxed each state again in a cell of twice the area, without that search. A layer's band edges are calculated apart, in the same functional on a k-mesh, and lined up by the potential at its inner atoms. They are the bulk material's, and lack a thin layer's confinement, though a monolayer's are those of the lone sheet. A crystal's have r²SCAN's shift from spin–orbit coupling, which nothing else has, and a glass's lie in the tails of its bands. No energy has vibrations or temperature.", "known_errors": "Against 10 measured levels of dangling bonds at Si and SiC under SiO₂, HSE06 was 0.58 eV off on average (28% of the gap). That failed our check, as it did no better between like cases than predicting no change. On Si its +1/0 levels were on average 0.31 eV too low (28%), and its 0/−1 levels 0.13 eV too high (12%). On SiC those of a C adatom over a second-layer C, which may not be the measured centre, were 2.01 eV too high (62%). Against 46 measured levels of main-group defects in bulk crystals, placed in the middle of such stacks' channels, HSE06 gave a value for 43, and was 0.13 eV off on average (7% of the gap). That missed our marks, but beat predicting no change between like cases. Against 24 measured levels of transition metals placed likewise, HSE06 was 0.18 eV off on average (13% of the gap). That passed our check. Against 9 measured levels in insulators, which are less surely assigned, HSE06 gave a value for 7, and was 0.54 eV off on average (8% of the insulator's calculated gap), mostly too low. That missed our marks, but beat predicting no change between like cases. Against 36 measured valence offsets at insulators, HSE06 was 0.73 eV off on average (36% of their size), mostly too low. That missed our marks, but beat predicting no change between like cases. HSE06's isotropic hyperfine couplings were a median of 22% from 9 measured ones. That missed our marks, but beat predicting no change between like cases. A 4×4 k-mesh moved r²SCAN's formation energies of seven defects by up to 0.03 eV (about 1%) in a stack on Si that is 12 Å wide, and a Si vacancy's by 0.18 eV (about 5%) in one of 11 Å. The search for forms had one round unless the method says two, and it can miss a lower one, above all in a glass. After one round, a harder search put some charge over 0.1 eV lower in r²SCAN in 18 of 70 random defects, by 0.55 eV on average (19% of those formation energies) and up to 1.3. After two, a third round did so in 8 of 50 others, by 0.47 eV on average (23% of those formation energies) and up to 1.0. A state with fewer than two unpaired electrons had our DFT code's light search for lower electronic states, and its standard one lowered none of 180 such states. In 139 defects, VASP's r²SCAN levels on the same structures differed by 0.02 eV on average (0.8% of the first layer's HSE06 gap).", "notes": ["In HSE06's charge +1 the stack's own anions have bonded to each other (O88–O193), which takes two holes. A level that makes such a bond may be the stack's own, and the search reaches it beside only some defects.", "A level within about 1 eV of an edge of amorphous In₃GaZn₂O₈ may be that of a carrier which the glass traps by itself, beside the defect."], "conventions": "Edges, levels and orbitals count from each functional's own valence edge of amorphous In₃GaZn₂O₈, where that layer comes nearest to the defect. A formation energy has the Fermi level there, and exchanges atoms with α-Ga and hcp Hf. A solid element has its r²SCAN structure, a dense k-mesh, and no spin unless it's Cr, Mn, Fe, Co or Ni. A hybrid's energy for a metal is a doubtful zero, as the program often warned there of an unstable state, and its search lowered Co and Ni by 0.1 to 0.3 eV an atom. Atoms keep their numbers in the clean stack. The near atoms' places count from the defect's centre, with z across the layers. Each is at its periodic image nearest that, so a bond may cross the cell's edge. An IAO charge is an atom's charge in our DFT code's intrinsic atomic orbitals. A distortion includes any shift of whole layers against each other, which so small a cell can exaggerate.", "the_site_in_the_clean_stack_in_HSE06": {"atoms": [{"atom": "Hf144", "bonds_angstrom": ["O 1.996", "O 2.029", "O 2.116", "O 2.122", "O 2.146", "O 2.235"], "iao_charge": 1.52}]}, "band_edges_eV": {"HSE06": {"amorphous In₃GaZn₂O₈": {"valence": 0.0, "conduction": 2.26}, "amorphous HfO₂": {"valence": -0.41, "conduction": 5.14}}, "HISS": {"amorphous In₃GaZn₂O₈": {"valence": 0.0, "conduction": 3.19}, "amorphous HfO₂": {"valence": -0.46, "conduction": 5.9}}, "TASK": {"amorphous In₃GaZn₂O₈": {"valence": 0.0, "conduction": 2.07}, "amorphous HfO₂": {"valence": -0.58, "conduction": 4.73}}, "r²SCAN": {"amorphous In₃GaZn₂O₈": {"valence": 0.0, "conduction": 1.18}, "amorphous HfO₂": {"valence": -0.51, "conduction": 3.94}}}, "lowest held charges as the Fermi level rises through the gap of amorphous In₃GaZn₂O₈": {"HSE06": ["+1", "−1"], "HISS": ["+1", "−1"], "TASK": ["+1", "−1"], "r²SCAN": ["+1", "−1"]}, "charge_transition_levels": [{"charges": "+1/0", "eV": {"HSE06": 1.67, "HISS": 2.19, "TASK": 0.52, "r²SCAN": 0.55}, "against amorphous In₃GaZn₂O₈": {"in the gap": ["HSE06", "HISS", "TASK", "r²SCAN"]}, "in_HSE06": {"both_charges_can_be_the_lowest": false, "mass_weighted_distortion_angstrom_root_u": 5.2, "note": "The two charges differ in their bonds, so the distortion and any relaxation energy include that rebonding, which may have a barrier.", "from the edges of amorphous In₃GaZn₂O₈, eV": {"over_valence": 1.67, "under_conduction": 0.6}, "from the edges of amorphous HfO₂, eV": {"over_valence": 2.08, "under_conduction": 3.48}, "eV in a cell of twice the area": 1.57}}, {"charges": "+1/−1", "eV": {"HSE06": 1.3, "HISS": 1.76, "TASK": 0.26, "r²SCAN": 0.37}, "against amorphous In₃GaZn₂O₈": {"in the gap": ["HSE06", "HISS", "TASK", "r²SCAN"]}, "in_HSE06": {"both_charges_can_be_the_lowest": true, "mass_weighted_distortion_angstrom_root_u": 12.2, "note": "The two charges differ in their bonds, so the distortion and any relaxation energy include that rebonding, which may have a barrier.", "from the edges of amorphous In₃GaZn₂O₈, eV": {"over_valence": 1.3, "under_conduction": 0.96}, "from the edges of amorphous HfO₂, eV": {"over_valence": 1.71, "under_conduction": 3.84}, "eV in a cell of twice the area": 1.22}}, {"charges": "0/−1", "eV": {"HSE06": 0.93, "HISS": 1.32, "TASK": 0.0, "r²SCAN": 0.19}, "against amorphous In₃GaZn₂O₈": {"in the gap": ["HSE06", "HISS", "TASK", "r²SCAN"]}, "in_HSE06": {"both_charges_can_be_the_lowest": false, "mass_weighted_distortion_angstrom_root_u": 8.9, "note": "The two charges differ in their bonds, so the distortion and any relaxation energy include that rebonding, which may have a barrier.", "from the edges of amorphous In₃GaZn₂O₈, eV": {"over_valence": 0.93, "under_conduction": 1.33}, "from the edges of amorphous HfO₂, eV": {"over_valence": 1.34, "under_conduction": 4.21}, "at the fixed atoms of charge 0": {"vertical_level_eV": 2.71, "relaxation_energy_eV": 1.78}, "eV in a cell of twice the area": 0.87}}], "U = E(q+1) + E(q−1) − 2E(q), in eV, by q": {"0": {"HSE06": -0.74, "HISS": -0.87, "TASK": -0.51, "r²SCAN": -0.36}}, "charge_states": [{"charge": "+1", "formation_energy_eV": {"HSE06": 5.24, "HISS": 5.19, "r²SCAN": 6.32}, "in_HSE06": {"net_spin_moment_mu_B": 0, "atoms": [{"atom": "Ga261", "bonds_angstrom": {"O237": 1.885, "O113": 1.907, "O91": 1.972, "O128": 2.043, "O212": 2.045}, "iao_charge": 1.03}, {"atom": "O117", "bonds_angstrom": {"Zn57": 1.976, "Hf174": 2.0, "Hf164": 2.008}, "bond_angles_degrees": [103.4, 127.0, 127.1], "iao_charge": -0.89, "iao_charge_in_the_clean_stack": -0.9}, {"atom": "Hf178", "bonds_angstrom": {"O242": 1.921, "O137": 2.046, "O113": 2.098, "O88": 2.149, "O97": 2.17, "O193": 2.282, "O252": 2.36}, "iao_charge": 1.5, "iao_charge_in_the_clean_stack": 1.48}], "new_bonds_angstrom": {"Zn57–O113": 2.23, "O88–O193": 1.45, "O91–Ga261": 1.97, "O113–Ga261": 1.91, "O128–Ga261": 2.04, "O212–Ga261": 2.05, "O237–Ga261": 1.89}, "broken_bonds_angstrom": {"O117–Hf178": 3.24}, "largest_move_of_a_host_atom_angstrom": {"within 5 Å": 0.99, "beyond": 0.28}, "included_correction_for_periodic_images_eV": -0.03, "near_atoms_angstrom": {"Ga261": [0.0, 0.01, 0.0], "O237": [-0.36, 1.84, -0.27], "O113": [-1.72, -0.67, 0.47], "O91": [1.17, -1.57, -0.18], "O212": [-0.12, -0.34, -2.01], "O128": [1.17, 0.51, 1.6], "In2": [2.05, -0.78, -2.02], "O195": [2.61, 1.05, -1.01], "In15": [1.22, 2.68, -1.34], "Hf178": [-1.6, -1.79, 2.24], "O193": [-1.48, 0.38, 2.93], "Zn57": [-2.85, 1.03, 1.36], "Zn51": [-2.87, -1.27, -1.16], "Hf143": [3.01, 1.4, 1.16], "O242": [-0.59, -3.2, 1.4], "Ga12": [-1.2, 0.34, -3.38], "In23": [-0.36, -2.53, -2.6], "O97": [0.21, -1.44, 3.38], "O88": [-2.16, -0.5, 3.86], "O117": [-4.27, 0.04, 2.32], "O137": [-3.49, -2.57, 2.32], "O252": [-1.72, -3.32, 4.03], "Hf174": [-5.23, -1.59, 1.69], "Hf164": [-4.08, 0.68, 4.22]}}, "change of HSE06's formation energy in a cell of twice the area, eV": 0.11, "higher_forms_without_the_electronic_search": {"r²SCAN": [{"eV_higher": 0.61, "net_spin_moment_mu_B": 0, "new_bonds_angstrom": {"In21–O251": 2.27, "O88–O193": 1.49, "O91–Ga261": 1.86, "O113–Ga261": 1.85, "O128–Hf172": 2.25, "Hf143–O237": 2.49, "O212–Ga261": 1.92, "O237–Ga261": 1.8}, "broken_bonds_angstrom": {"In9–O121": 2.78, "In21–O237": 4.07, "Zn42–O218": 2.48, "O117–Hf178": 3.22}}]}}, {"charge": "0", "formation_energy_eV": {"HSE06": 6.91, "HISS": 7.38, "r²SCAN": 6.88}, "in_HSE06": {"net_spin_moment_mu_B": 1, "atoms": [{"atom": "Ga261", "bonds_angstrom": {"O237": 1.889, "O113": 1.894, "O91": 1.977, "O128": 2.039, "O212": 2.062}, "iao_charge": 1.03}, {"atom": "O88", "bonds_angstrom": {"Hf178": 2.1, "Hf164": 2.2, "Hf163": 2.212}, "bond_angles_degrees": [94.1, 124.4, 141.5], "iao_charge": -0.55, "iao_charge_in_the_clean_stack": -0.76}, {"atom": "O193", "bonds_angstrom": {"Zn57": 1.99, "Hf179": 2.144, "Hf178": 2.2}, "bond_angles_degrees": [95.9, 114.0, 144.2], "iao_charge": -0.79, "iao_charge_in_the_clean_stack": -0.89}], "new_bonds_angstrom": {"O91–Ga261": 1.98, "O113–Ga261": 1.89, "O128–Ga261": 2.04, "O212–Ga261": 2.06, "O237–Ga261": 1.89}, "largest_move_of_a_host_atom_angstrom": {"within 5 Å": 0.64, "beyond": 0.16}, "hirshfeld_spins": {"O88": 0.55, "O193": 0.37}, "hyperfine_couplings_MHz": [{"atom": "O88", "isotope": "O-17", "isotropic": -62.9, "principal_values": [-255.7, 33.3, 33.8]}, {"atom": "O193", "isotope": "O-17", "isotropic": -77.8, "principal_values": [-207.0, -13.6, -12.9]}, {"atom": "O202", "isotope": "O-17", "isotropic": -4.0, "principal_values": [-9.1, -1.6, -1.4]}, {"atom": "O252", "isotope": "O-17", "isotropic": -3.6, "principal_values": [-8.2, -1.4, -1.2]}], "included_correction_for_periodic_images_eV": 0.0, "near_atoms_angstrom": {"Ga261": [0.0, 0.0, 0.0], "O237": [-0.36, 1.83, -0.28], "O113": [-1.71, -0.73, 0.37], "O91": [1.18, -1.57, -0.21], "O128": [1.23, 0.47, 1.55], "O212": [-0.1, -0.33, -2.03], "O193": [-1.3, 0.46, 2.63], "In2": [2.05, -0.77, -2.03], "O195": [2.65, 1.06, -1.04], "In15": [1.23, 2.68, -1.34], "Zn57": [-2.71, 1.12, 1.38], "Hf178": [-1.65, -1.68, 2.24], "Zn51": [-2.86, -1.27, -1.18], "O242": [-0.58, -3.14, 1.45], "Hf143": [3.04, 1.41, 1.17], "Ga12": [-1.19, 0.35, -3.39], "In23": [-0.36, -2.52, -2.59], "Hf179": [0.62, 0.9, 3.47], "O88": [-2.33, -0.82, 4.03], "Hf163": [-0.84, -1.87, 5.29], "Hf164": [-4.0, 0.61, 4.17]}}, "change of HSE06's formation energy in a cell of twice the area, eV": 0.01, "higher_forms_without_the_electronic_search": {"HSE06": [{"eV_higher": 0.15, "net_spin_moment_mu_B": 1, "new_bonds_angstrom": {"Zn60–O213": 2.24, "O91–Hf143": 2.2, "O91–Ga261": 1.86, "O113–Ga261": 1.86, "O128–Hf172": 2.23, "O136–Hf147": 2.35, "O193–Ga261": 2.04, "O212–Ga261": 2.06, "O237–Ga261": 1.83}, "broken_bonds_angstrom": {"Zn48–O90": 3.1, "O91–Hf147": 4.17, "O129–Hf159": 2.96, "Hf170–O229": 3.09}}], "r²SCAN": [{"eV_higher": 0.16, "net_spin_moment_mu_B": 1, "new_bonds_angstrom": {"Zn60–O213": 2.22, "O91–Hf143": 2.2, "O91–Ga261": 1.87, "O113–Ga261": 1.87, "O128–Hf172": 2.22, "O136–Hf147": 2.35, "O193–Ga261": 2.04, "O212–Ga261": 2.06, "O237–Ga261": 1.83}, "broken_bonds_angstrom": {"Zn48–O90": 3.16, "O91–Hf147": 4.19, "Hf170–O229": 3.1}}]}}, {"charge": "−1", "formation_energy_eV": {"HSE06": 7.84, "HISS": 8.71, "r²SCAN": 7.07}, "in_HSE06": {"net_spin_moment_mu_B": 0, "atoms": [{"atom": "Ga261", "bonds_angstrom": {"O113": 1.86, "O237": 1.863, "O91": 1.948, "O212": 2.061, "O193": 2.132}, "iao_charge": 1.02}], "new_bonds_angstrom": {"O91–Ga261": 1.95, "O113–Ga261": 1.86, "O128–Hf172": 2.81, "O193–Ga261": 2.13, "O212–Ga261": 2.06, "O237–Ga261": 1.86}, "largest_move_of_a_host_atom_angstrom": {"within 5 Å": 0.63, "beyond": 0.16}, "included_correction_for_periodic_images_eV": 0.05, "near_atoms_angstrom": {"Ga261": [-0.29, -0.08, -0.03], "O237": [-0.32, 1.76, -0.32], "O91": [1.07, -1.47, -0.11], "O212": [-0.18, -0.39, -2.06], "O113": [-1.9, -0.97, 0.22], "O193": [-0.84, 0.37, 1.98], "O128": [1.9, 0.13, 2.06], "In2": [1.98, -0.77, -1.97], "O195": [2.7, 1.04, -1.0], "Zn57": [-2.59, 1.16, 1.41], "In15": [1.27, 2.64, -1.31], "Hf178": [-1.67, -1.64, 2.23], "Zn51": [-2.98, -1.38, -1.31], "O242": [-0.55, -3.15, 1.54], "Ga12": [-1.23, 0.31, -3.43], "Hf143": [3.17, 1.38, 1.24], "In23": [-0.41, -2.56, -2.62]}}, "change of HSE06's formation energy in a cell of twice the area, eV": -0.05, "higher_forms_without_the_electronic_search": {"HSE06": [{"eV_higher": 0.05, "net_spin_moment_mu_B": 0, "new_bonds_angstrom": {"O91–Ga261": 1.98, "O113–Ga261": 1.89, "O128–Ga261": 2.06, "O212–Ga261": 2.14, "O237–Ga261": 1.89}}], "r²SCAN": [{"eV_higher": 0.04, "net_spin_moment_mu_B": 0, "new_bonds_angstrom": {"O91–Ga261": 1.99, "O113–Ga261": 1.89, "O128–Ga261": 2.06, "O212–Ga261": 2.12, "O237–Ga261": 1.89}}]}}], "to_add_to_HSE06's_formation_energies_eV": {"with Hf from amorphous HfO₂ that is in equilibrium with the element O": -10.39}, "agreement_of_the_functionals": {"formation_energies_of_one_sign": "3 of 3"}, "run_times": ["r²SCAN relaxation in our DFT code, 10 runs (260 atoms): 135 to 1,100 s each on 16 vCPUs (AMD EPYC, Intel Xeon, Intel Xeon 6975P-C).", "search of the defect's forms with the learned potential PET-MAD, 2 runs (260 atoms): 209 to 355 s each on 16 vCPUs (AMD EPYC).", "r²SCAN single point with a search for lower states in our DFT code, 4 runs (260 atoms): 209 to 532 s each on 32 vCPUs (AMD EPYC, Intel Xeon).", "r²SCAN rough single points on the proposed forms in our DFT code, 4 runs (260 atoms): 219 to 841 s each on 16 vCPUs (AMD EPYC, Intel Xeon).", "relaxations with a learned potential, and not DFT, 6 runs (260 atoms): 8 to 16 s each on one shared H100.", "HSE06 relaxation in our DFT code (260 atoms): 35 s on one H200.", "HSE06 single point with a search for lower states in our DFT code (260 atoms): 1,199 s on 32 vCPUs (AMD EPYC).", "HSE06 relaxation in our DFT code, 6 runs (260 atoms): 317 to 1,350 s each on 32 vCPUs (AMD EPYC).", "HSE06 single point with a search for lower states in our DFT code, 4 runs (260 atoms): 62 to 189 s each on one H100.", "HISS single point with a search for lower states in our DFT code, 3 runs (260 atoms): 86 to 96 s each on one H100.", "HISS single point with a search for lower states in our DFT code (260 atoms): 1,479 s on 32 vCPUs (AMD EPYC).", "TASK single point with a search for lower states in our DFT code, 3 runs (260 atoms): 20 to 27 s each on one H100.", "TASK single point with a search for lower states in our DFT code (260 atoms): 177 s on 32 vCPUs (AMD EPYC).", "r²SCAN relaxation in our DFT code (260 atoms): 25 s on one H100.", "HSE06 relaxation in our DFT code, 4 runs (520 atoms): 41 to 146 s each on one H100."]}